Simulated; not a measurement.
{"material": "amorphous Ge₂₈Ga₂₆Se₄₆", "family": "selector and phase-change alloys", "design": {"base": "Se", "second": "Ge", "second_percent": 28, "third": "Ga", "third_percent": 26, "fourth": null, "fourth_percent": 0}, "nominal_atomic_percent": {"Ga": 26.0, "Ge": 28.0, "Se": 46.0}, "method": "One cell of this glass, which learned potentials quenched from the melt and DFT then relaxed. One cell's values scatter about the glass's. The melts were cooled under a load, which was chosen to bring six trial glasses near their measured densities. So fast a quench leaves more disorder than a real glass has, and the composition may really crystallise or unmix. VASP then calculated the cells in r²SCAN+rVV10 at one k-point, without spin. A cell counts as relaxed if no force is over 0.15 eV/Å. A learned potential proposes how the ions follow a strain or a field, and directions in which it slides are pinned. That can leave one cell's modulus a fifth too high. The moduli are Voigt's averages, an upper bound. Neighbours are counted within 0.4 Å of the sum of their covalent radii but not across four-membered rings, and their means are over the atoms. The mean bond length averages each kind of bond's median. The formation energy is from the elements' crystals and molecules, whose runs had their own cutoff and k-meshes, with no correction. The electrons' responses are plain r²SCAN's. The spectrum is of independent electrons on a finer mesh, with the empty bands raised by HSE06's shift. Tauc's line is fitted where α is 100,000 to 400,000 per cm. The index is at 1550 nm, from that spectrum alone. The index leaves out the defects' absorption, below the Tauc gap or under 0.25 eV in r²SCAN. A nearly gapless cell's index can be a fifth from the others'.", "check_against_measurements": {"summary": "Against measurements on chalcogenide films and glasses, this method's mean error, and its root-mean-square error in a change, were: density 3% low and 4% (32 cases, and 1 with no value); Young's modulus 14% low and 20% (32 cases); index 7% high and 11% (18 cases); dielectric constant κ 4% high and 24% (8 cases, and 2 with no value); Tauc gap 22% low and 29% (27 cases). Over amorphous materials of all sorts, they were 1% high and 2% for 50 bond lengths, and 1% high and 13% for 53 coordination numbers. Between like materials the Tauc gap did no better than predicting no change. There were too few cases to judge dielectric constant κ. No formation energy or thermal conductivity was compared.", "properties": {"density": {"bar": "met", "least_change_taken_as_resolved": "10%"}, "Young's modulus": {"bar": "missed, with an error in a change of 20%, against a bar of 13% and 44% for predicting no change", "least_change_taken_as_resolved": "22%"}, "refractive index": {"bar": "missed, with an error in a change of 11%, against a bar of 3.5% and 22% for predicting no change", "least_change_taken_as_resolved": "13%"}, "mean bond length": {"bar": "missed, with an error in a change of 2.7% among films, against a bar of 2% and 22% for predicting no change", "least_change_taken_as_resolved": "4%"}, "mean coordination number": {"bar": "missed, with an error in a change of 13% (15% among films), against a bar of 10% and 69% for predicting no change", "least_change_taken_as_resolved": "17%"}}, "failed": {"Tauc gap, between like materials": "an error in a change of 29%, against a bar of 9% and 24% for predicting no change"}}, "atoms_in_the_cell": {"Ga": 26, "Ge": 28, "Se": 46}, "density_g_per_cm3": 4.943, "youngs_modulus_gpa": 47.971, "mean_coordination": 3.34, "mean_bond_length_angstrom": 2.467, "formation_energy_ev_per_atom": -0.336, "bulk_modulus_gpa": 32.629, "shear_modulus_gpa": 19.112, "failures": [], "structure_from_the_learned_potential": {"cubic_cell_side_angstrom": 13.628, "positions_angstrom": {"Ga": [[11.677, 9.81, 3.02], [0.97, 13.497, 10.6], [0.859, 13.492, 6.579], [4.001, 1.128, 2.657], [5.266, 3.544, 4.904], [7.463, 4.028, 1.899], [2.313, 0.187, 0.071], [2.296, 3.222, 11.491], [1.115, 11.926, 3.035], [3.01, 12.166, 10.564], [6.502, 7.921, 10.995], [5.879, 9.689, 9.234], [8.822, 10.638, 0.376], [5.507, 5.681, 7.875], [12.407, 6.23, 4.262], [0.406, 10.594, 13.247], [5.647, 2.127, 12.573], [8.997, 1.081, 0.832], [4.155, 12.379, 6.159], [13.627, 10.958, 9.221], [2.365, 5.718, 6.118], [8.996, 8.708, 5.622], [6.766, 12.913, 8.802], [4.317, 5.064, 1.051], [12.212, 4.423, 10.205], [9.124, 2.926, 10.984]], "Ge": [[11.192, 8.149, 11.856], [9.764, 1.054, 7.416], [8.704, 4.814, 5.305], [8.267, 2.659, 8.611], [9.462, 5.105, 1.201], [1.793, 8.119, 1.957], [9.435, 5.011, 12.365], [12.337, 7.809, 9.611], [3.333, 6.685, 11.45], [6.6, 1.505, 5.462], [3.011, 10.526, 5.095], [8.861, 7.179, 11.328], [6.717, 8.21, 2.21], [8.904, 0.692, 5.123], [8.376, 12.092, 3.814], [4.386, 8.485, 5.445], [11.706, 2.591, 6.875], [9.983, 6.746, 4.583], [8.997, 6.531, 8.914], [10.897, 3.57, 2.473], [10.119, 2.858, 4.793], [10.028, 12.898, 11.315], [9.053, 7.201, 2.333], [4.653, 7.955, 7.784], [1.234, 6.863, 9.891], [0.817, 3.168, 4.428], [7.792, 4.842, 7.594], [4.42, 7.465, 1.503]], "Se": [[3.006, 10.506, 2.657], [10.408, 8.851, 1.178], [12.849, 11.551, 1.646], [9.654, 12.511, 1.651], [6.684, 5.263, 3.96], [4.66, 8.315, 12.695], [9.238, 12.721, 8.864], [6.181, 11.299, 7.128], [13.407, 8.389, 3.884], [10.304, 10.733, 4.856], [3.718, 3.496, 2.95], [2.213, 7.538, 7.692], [6.125, 1.507, 7.992], [12.333, 9.462, 7.937], [1.591, 0.593, 2.421], [5.364, 5.692, 10.381], [3.013, 0.453, 7.312], [13.129, 13.291, 8.575], [2.271, 10.289, 9.312], [4.703, 0.467, 0.442], [0.676, 8.291, 13.304], [5.296, 13.423, 4.228], [12.965, 1.213, 5.188], [9.028, 10.731, 11.641], [0.753, 1.561, 12.44], [2.642, 11.527, 13.095], [11.841, 5.638, 12.266], [7.931, 1.082, 12.212], [13.147, 4.503, 2.598], [7.32, 1.735, 2.379], [4.255, 2.2, 10.656], [6.594, 9.146, 4.473], [6.587, 10.208, 0.918], [0.637, 11.319, 5.383], [0.058, 5.02, 6.059], [11.202, 1.958, 0.771], [11.361, 5.911, 8.356], [3.352, 6.754, 4.181], [3.894, 4.028, 6.909], [5.477, 11.948, 10.666], [2.377, 5.039, 13.11], [12.848, 11.73, 11.462], [1.013, 4.329, 9.621], [11.384, 2.248, 10.432], [6.199, 4.31, 13.411], [8.481, 8.741, 7.98]]}}, "structure_relaxed_by_dft": {"cubic_cell_side_angstrom": 13.595, "positions_angstrom": {"Ga": [[11.712, 9.811, 3.043], [1.042, 13.435, 10.58], [0.856, 0.025, 6.577], [4.028, 1.02, 2.681], [5.223, 3.491, 4.882], [7.374, 4.001, 1.909], [2.304, 0.145, 0.082], [2.286, 3.308, 11.542], [1.091, 11.944, 3.056], [3.146, 12.214, 10.528], [6.229, 7.783, 10.824], [6.106, 9.24, 8.74], [8.883, 10.638, 0.353], [5.491, 5.434, 7.921], [12.402, 6.249, 4.274], [0.524, 10.506, 13.122], [5.61, 2.088, 12.552], [8.985, 1.088, 0.804], [3.937, 12.097, 6.28], [0.139, 10.936, 9.116], [2.276, 5.767, 6.094], [9.092, 8.747, 5.548], [6.652, 12.891, 8.909], [4.283, 5.076, 1.047], [12.163, 4.39, 10.199], [9.096, 2.925, 10.964]], "Ge": [[11.22, 8.108, 11.779], [9.769, 1.013, 7.394], [8.691, 4.837, 5.246], [8.306, 2.638, 8.576], [9.398, 5.04, 1.172], [2.005, 8.242, 2.208], [9.348, 5.047, 12.293], [12.444, 7.764, 9.572], [2.465, 7.157, 11.99], [6.543, 1.447, 5.467], [2.612, 10.201, 5.441], [8.724, 7.286, 11.338], [6.848, 8.205, 2.212], [8.893, 0.676, 5.1], [8.359, 12.052, 3.775], [4.418, 8.47, 5.078], [11.634, 2.667, 6.83], [10.024, 6.753, 4.56], [8.947, 6.534, 8.949], [10.889, 3.533, 2.435], [10.063, 2.868, 4.748], [9.982, 12.854, 11.234], [9.114, 7.157, 2.291], [4.878, 7.665, 7.301], [1.298, 6.783, 9.736], [0.864, 3.329, 4.462], [7.827, 4.815, 7.539], [4.51, 7.485, 1.528]], "Se": [[3.007, 10.524, 2.942], [10.473, 8.835, 1.192], [12.898, 11.418, 1.539], [9.71, 12.511, 1.638], [6.609, 5.261, 3.95], [4.532, 8.346, 12.681], [9.163, 12.643, 8.826], [6.138, 11.28, 7.206], [13.415, 8.416, 3.982], [10.356, 10.804, 4.859], [3.744, 3.394, 2.908], [2.419, 7.61, 7.654], [6.141, 1.54, 8.006], [12.463, 9.389, 7.85], [1.585, 0.62, 2.399], [5.187, 5.621, 10.297], [3.029, 0.436, 7.355], [13.124, 13.313, 8.593], [2.437, 10.297, 9.277], [4.714, 0.392, 0.45], [0.461, 8.129, 13.053], [5.196, 13.273, 4.329], [12.977, 1.373, 5.145], [8.991, 10.689, 11.577], [0.755, 1.54, 12.392], [2.714, 11.433, 13.121], [11.801, 5.597, 12.257], [7.911, 1.069, 12.163], [13.106, 4.55, 2.584], [7.297, 1.698, 2.368], [4.199, 2.267, 10.656], [6.867, 9.098, 4.475], [6.64, 10.162, 0.885], [0.381, 11.591, 5.332], [13.55, 5.075, 6.137], [11.189, 1.988, 0.664], [11.296, 5.914, 8.372], [3.091, 6.585, 3.984], [3.772, 3.972, 6.802], [5.516, 12.298, 10.916], [2.167, 5.014, 13.293], [12.897, 11.636, 11.375], [1.003, 4.304, 9.626], [11.356, 2.213, 10.413], [6.151, 4.312, 13.347], [8.656, 8.798, 7.974]]}}, "run_times": ["melt and quench on a learned NEP in LAMMPS, and an anneal on PET-MAD-S 1.6, 6 runs (100 atoms): 1,134 to 1,376 s each on 4 vCPUs (AMD EPYC).", "r²SCAN+rVV10 relaxation in VASP, 6 runs (100 atoms): 619 to 1,155 s each on 16 vCPUs (AMD EPYC, Intel Xeon).", "r²SCAN response to a field in VASP, 3 runs (100 atoms): 1,543 to 2,478 s each on 16 vCPUs (AMD EPYC).", "r²SCAN+rVV10 force constants in VASP, 3 runs (100 atoms): 629 to 851 s each on 16 vCPUs (AMD EPYC).", "r²SCAN+rVV10 elastic constants in VASP, 6 runs (100 atoms): 654 to 1,110 s each on 16 vCPUs (AMD EPYC, Intel Xeon).", "HSE06 levels in VASP, 4 runs (100 atoms): 163 to 248 s each on 16 vCPUs (AMD EPYC).", "r²SCAN optical spectrum in VASP, 4 runs (100 atoms): 408 to 482 s each on 16 vCPUs (AMD EPYC, Intel Xeon).", "r²SCAN response to a field in VASP, with no result: 8,606 s on 16 vCPUs (AMD EPYC)."]}